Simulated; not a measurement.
{"subject": "Diffusion of one V adatom on Hf(0001)", "series": ["Adatoms on Hf(0001), in which the adatom changes", "V adatoms on metals' close-packed faces, in which the substrate's metal changes"], "substrate": "The cell has Hf₆₄ and one adatom, in 12.64 × 12.64 Å at 60°, and is 22.8 Å high. It was cut from the hcp crystal (a = 3.160 Å in PBEsol, and r²SCAN+rVV10's c/a of 1.577), with close-packed rows along x, and its lowest 32 atoms are held. The clean slab was relaxed in each semilocal method, also from one random shake, which found nothing lower by over 0.02 eV. No other reconstruction was tried, whatever the real face does.", "method": {"PBEsol": "Plane-wave PAW in the DFT code, with a cutoff of 420 eV (the middle of a smooth one), 3 × 3 k-points centred on Γ, Gaussian smearing of 0.15 eV extrapolated to zero, and a dipole correction. Spin is collinear, with a free moment. Each site and saddle is converged to 0.03 eV/Å on DFT's own forces, and each saddle's DFT curvature along its path is negative or nearly zero, unless a doubt says otherwise. Forces had an SCF tolerance of 1e-6 eV an atom, which is looser than the default. Each energy had the default, and the program's search for lower electronic states. In a magnetic slab that search keeps the order of the slab's moments.", "r²SCAN+rVV10": "Converged in the same way at its own lattice constant (+0.8%), with a cutoff of 450 eV. PBEsol's points didn't give its barriers, so it had a search of its own, from those paths.", "RPBE": "Converged in the same way at its own lattice constant (+2.3%), with a cutoff of 420 eV. PBEsol's points didn't give its barriers, so it had a search of its own, from those paths.", "search": "The learned potential PET-OMat-S v1.0.0 and then PET-OMAD-S v1.0.0, corrected to this case's 13 PBEsol points, proposed the structures. From 6 unlike places it found 2 sites and traced 1 path between sites, and 4 exchanges with one surface atom, of which DFT followed the lowest if it came within about 0.6 eV of the hops. Every energy here is DFT's, but which sites a saddle joins, and the stability of each point in other directions, rest on that corrected potential. An exchange that DFT didn't follow can still end far below the adatom's lowest site.", "left_out": "The energies have no zero-point or thermal part, and no spin–orbit coupling. The cell is neutral, and the surface has no defects but those named."}, "known_errors": ["Against 87 measured barriers on flat faces, mostly of metals, r²SCAN+rVV10's median error is 26% (0.08 eV), more often too high than too low, which misses our mark of 20%. Between cases that share an adatom or a substrate and differ by over 0.1 eV, it has the right order in 169 of 186 pairs, with a mean error of 47% of the mean difference. The measurements have errors too, and those of different laboratories sometimes differ severalfold. On the 67 that all three have, the median errors are 25% in r²SCAN+rVV10, 26% in PBEsol and 19% in RPBE.", "Against 26 measured adsorption energies of metal atoms, nearly all on metals, r²SCAN+rVV10's median error is 26% (0.53 eV; always guessing the measured median gives 15%), and it binds too strongly in 21. That misses our mark of 10%.", "A harder search from other starts, begun on another potential, was made for 24 random cases of this sort. It changed none of 31 barriers by over 0.03 eV, and 2 more had a value in only one of the searches. Rearranged structures are only met by chance, and it met one over 0.1 eV below the usual search's lowest in 1 of those cases. In one its lowest site was 1.6 eV (20%) higher.", "In 15 random cases on flat metals, two more layers with a finer k-mesh and more vacuum changed barriers by a mean of 0.01 eV (2% of their mean size) and at most 0.03 eV, and adsorption energies by a mean of 0.04 eV (1% or less of their mean size) and at most 0.14 eV. In 1 case the larger cell gave no barrier. In one more the two cells' lowest sites were unlike structures, 2.8 eV apart.", "In 11 random cases on flat metals, a wider cell changed barriers by a mean of 0.01 eV (3% of their mean size) and at most 0.07 eV, and adsorption energies by a mean of 0.04 eV (1% of their mean size) and at most 0.11 eV. In one more the two cells' lowest sites were unlike structures, 1.1 eV apart."], "meanings": "An adsorption energy is from the clean slab and the free atom, and is negative where the atom binds. A barrier for hopping is the highest saddle on the lowest route that was found from the adatom's lowest site to a copy of it, less that site's energy. A structure counts as rearranged, and not as a site, if an atom of the slab has left its place, or if the adatom lies over 2 Å below where it would touch the slab from above (by covalent radii).", "doubts": ["Some of these results are doubtful; see the notes after them."], "energies_eV": {"barrier for hopping, in the easiest direction": {"PBEsol": 0.015, "r²SCAN+rVV10": 0.096, "RPBE": 0.034}, "adsorption energy": {"PBEsol": -4.365, "r²SCAN+rVV10": -3.945, "RPBE": -3.641}}, "agreement_between_methods": ["The barrier for hopping spans 0.081 eV among these 3 methods, or 168% of their mean size.", "The adsorption energy spans 0.724 eV among these 3 methods, or 18% of their mean size.", "They agree on the sign of each energy that more than one of them gives."], "rates_per_second": {"about": "At 25, 100, 250 and 400 °C, for crossing one copy of that saddle from the site that its barrier counts from, by transition-state theory with no tunnelling or recrossing. Every method takes PBEsol's prefactors, which treat the adatom alone, on a held slab, as a quantum harmonic oscillator. The prefactors haven't been checked against measurements, and an error of 0.1 eV in a barrier changes a rate 49-fold at 25 °C and 5.6-fold at 400 °C.", "hopping, in the easiest direction": {"prefactor": "1.8e12, 1.8e12, 1.8e12, 1.8e12 (from vibrations of 2.3, 2.4 and 5.4 THz at the site, and 3.0 and 5.6 THz across the saddle)", "note": "The barrier is under 3 kT from 25 °C in PBEsol and RPBE, and from 100 °C in r²SCAN+rVV10. The motion is then no longer by separate hops, and the rate is only a scale.", "PBEsol": "1.0e12, 1.1e12, 1.3e12, 1.4e12", "r²SCAN+rVV10": "4.3e10, 9.1e10, 2.1e11, 3.4e11", "RPBE": "4.8e11, 6.2e11, 8.4e11, 1.0e12", "fastest_over_slowest": "23, 12, 6, 4"}}, "routes_in_PBEsol": {"barrier for hopping, in the easiest direction": "Routes of this height span the whole plane. On the corrected potential one of them has 2 moves, of 1.8 and 1.8 Å, and advances by (-3.2, 0.0) Å."}, "sites_and_saddles_in_PBEsol": {"lowest site": {"place": "an fcc hollow (above no atom of the second layer)", "nearest_neighbours_A": "1 Hf at 2.69, 2 Hf at 2.71", "height_over_the_clean_slab's_outermost_atom_A": 1.97, "most_displaced_atom_of_the_slab": "Hf, by 0.10 Å", "adatom's_Hirshfeld_moment_muB": 2.83, "cell's_moment_muB": 1.85, "change_in_the_work_function_eV": -0.26, "atoms_around_the_adatom_A": "V 0.00 0.00 0.00; Hf 1.53 0.89 -2.02; Hf -0.04 -1.82 -2.01; Hf -1.60 0.88 -2.00; Hf 3.06 -1.81 -1.89; Hf -0.04 3.56 -1.89; Hf -3.15 -1.81 -1.90"}, "saddle of the hop": {"energy_over_the_lowest_site_eV": 0.015, "place": "0.4 Å from a bridge", "nearest_neighbours_A": "1 Hf at 2.62, 1 Hf at 2.64, 1 Hf at 2.94", "height_over_the_clean_slab's_outermost_atom_A": 1.96, "most_displaced_atom_of_the_slab": "Hf, by 0.14 Å", "adatom's_Hirshfeld_moment_muB": 2.77, "cell's_moment_muB": 2.19, "change_in_the_work_function_eV": -0.27, "adatom's_rough_share_of_the_motion_along_the_path": 0.88, "atoms_around_the_adatom_A": "V 0.00 0.00 0.00; Hf 1.12 -1.16 -2.07; Hf -0.47 1.59 -2.05; Hf -1.96 -1.10 -1.90; Hf 2.63 1.54 -1.84; Hf -0.46 -3.90 -1.90; Hf -3.64 1.60 -1.90"}, "other site 1": {"energy_over_the_lowest_site_eV": 0.01, "place": "an hcp hollow (above an atom of the second layer)", "nearest_neighbours_A": "1 Hf at 2.67, 1 Hf at 2.71, 1 Hf at 2.75", "height_over_the_clean_slab's_outermost_atom_A": 1.97, "most_displaced_atom_of_the_slab": "Hf, by 0.10 Å", "adatom's_Hirshfeld_moment_muB": 2.79, "cell's_moment_muB": 2.1, "change_in_the_work_function_eV": -0.27, "atoms_around_the_adatom_A": "V 0.00 0.00 0.00; Hf 1.46 -0.91 -2.05; Hf -0.11 1.81 -2.02; Hf -1.67 -0.89 -2.00; Hf 3.03 1.82 -1.89; Hf -0.11 -3.63 -1.90"}}, "in_the_other_searches": {"r²SCAN+rVV10": {"lowest site": {"place": "0.4 Å from an hcp hollow (above an atom of the second layer)", "nearest_neighbours_A": "2 Hf at 2.71, 1 Hf at 2.94", "size_of_the_adatom's_moment_muB": 3.15}, "saddle of the easiest hop": {"place": "0.2 Å from an fcc hollow (above no atom of the second layer)", "nearest_neighbours_A": "1 Hf at 2.70, 1 Hf at 2.80, 1 Hf at 2.84", "size_of_the_adatom's_moment_muB": 3.21}}, "RPBE": {"lowest site": {"place": "an hcp hollow (above an atom of the second layer)", "nearest_neighbours_A": "2 Hf at 2.79, 1 Hf at 2.80", "size_of_the_adatom's_moment_muB": 2.99}, "saddle of the easiest hop": {"place": "a bridge", "nearest_neighbours_A": "2 Hf at 2.69", "size_of_the_adatom's_moment_muB": 2.99}}}, "clean_surface": {"work_function_eV": {"PBEsol": 4.44, "r²SCAN+rVV10": 4.34, "RPBE": 4.19}, "top_layer's_d_band_centre_from_the_Fermi_level_eV": {"PBEsol": {"Hf": 1.63}}, "largest_Hirshfeld_moment_of_an_atom_muB": {"PBEsol": 0.0, "r²SCAN+rVV10": 0.88, "RPBE": 0.59}}, "free_atom": {"moment_muB": {"PBEsol": 5.0, "r²SCAN+rVV10": 5.0, "RPBE": 5.0}, "has_fractional_occupations_in": ["PBEsol"], "note": "Each is that method's lowest state, while the real atom has 3 unpaired electrons (by ASE's table)."}, "notes_on_the_results": {"doubts": ["The clean slab is magnetic in r²SCAN+rVV10 (up to 0.88 μB on an atom) and RPBE (up to 0.59 μB on an atom), but not in PBEsol. That magnetism may be an error of the functional, which its values then carry."]}, "run_times": ["r²SCAN+rVV10 relaxation of a bulk metal in the DFT code (2 atoms): 16 s on 8 vCPUs (AMD EPYC).", "r²SCAN+rVV10 relaxation of a clean slab (64 atoms): 4,021 s on 16 vCPUs (AMD EPYC).", "PBEsol relaxation of a bulk metal in the DFT code (2 atoms): 10 s on 8 vCPUs (AMD EPYC).", "PBEsol relaxation of a clean slab, 2 runs (64 atoms): 178 to 655 s each on 16 vCPUs (AMD EPYC).", "search for sites and paths on the learned potential PET-OMat-S v1.0.0 (65 atoms): 170 s on 8 vCPUs (Intel Xeon).", "PBEsol single points that steer the search in the DFT code, 5 runs (65 atoms): 13 to 28 s each on one H100.", "search for sites and paths on the learned potential PET-OMAD-S v1.0.0, corrected to the DFT points so far, 7 runs (65 atoms): 75 to 316 s each on 8 vCPUs (AMD EPYC, Intel Xeon).", "PBEsol points that settle a minimum, and its search for lower states, in the DFT code, 2 runs (65 atoms): 44 to 53 s each on one H100.", "PBEsol points that settle a saddle, and its search for lower states, in the DFT code (65 atoms): 51 s on one H100.", "PBEsol single point of a clean slab, with the search for lower states, in the DFT code (64 atoms): 679 s on 16 vCPUs (AMD EPYC).", "PBEsol states of a free atom in the DFT code (1 atoms): 22 s on 8 vCPUs (AMD EPYC).", "PBEsol single points for the adatom's vibrations in the DFT code, 2 runs (65 atoms): 47 to 56 s each on one H100.", "r²SCAN+rVV10 single point of a clean slab, with the search for lower states, in the DFT code (64 atoms): 1,339 s on 16 vCPUs (AMD EPYC).", "r²SCAN+rVV10 states of a free atom in the DFT code (1 atoms): 68 s on 8 vCPUs (AMD EPYC).", "r²SCAN+rVV10 points that settle a minimum, and its search for lower states, in the DFT code, 2 runs (65 atoms): 118 s each on one H100.", "r²SCAN+rVV10 points that settle a saddle, and its search for lower states, in the DFT code, 3 runs (65 atoms): 106 to 239 s each on one H100.", "r²SCAN+rVV10 single points that steer the search in the DFT code (65 atoms): 70 s on one H100.", "RPBE relaxation of a bulk metal in the DFT code (2 atoms): 22 s on 8 vCPUs (AMD EPYC).", "RPBE relaxation of a clean slab, 2 runs (64 atoms): 407 to 859 s each on 16 vCPUs (AMD EPYC).", "RPBE single point of a clean slab, with the search for lower states, in the DFT code (64 atoms): 857 s on 16 vCPUs (AMD EPYC).", "RPBE states of a free atom in the DFT code (1 atoms): 31 s on 8 vCPUs (AMD EPYC).", "RPBE points that settle a minimum, and its search for lower states, in the DFT code, 3 runs (65 atoms): 62 to 101 s each on one H100.", "RPBE points that settle a saddle, and its search for lower states, in the DFT code (65 atoms): 136 s on one H100.", "RPBE single points that steer the search in the DFT code, 2 runs (65 atoms): 28 to 60 s each on one H100."]}